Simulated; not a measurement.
{"formula": "TlF3", "space_group": "Pnma", "property": "orbital make-up of the electronic states", "method": {"name": "r²SCAN, with Löwdin's projections of the states", "program": "our DFT code", "known_error": "In our tests on 61 crystals, our DFT code and VASP agreed within 0.05 eV on a centre and 1 point on a share nine times in ten, but another choice of orbitals often changes a share by 10 to 60% of itself, and typically moves a centre by 0.1 eV, or by 0.3 for an early metal's d and 0.7 for a metal's p."}, "notes": ["Our DFT code projects the states on free atoms' orbitals, made orthogonal by Löwdin's method, and our own script averages over energy, so counts and shares are approximate.", "A shell's centre is the mean energy of the middle 80% of its filled states, over all its element's atoms, and its marks are the means around their 10% and 90% points. Its count includes its share of the bonds, so a formally empty shell has one too.", "What a shell has below the lowest energy that is counted, as in the 2s bands of N, O and F, is left out, so its count can be short.", "Energies are from the valence-band top, and states are counted down to −12 eV, or −17 for Tl 6s. A shell may have gaps between its marks, so its centre is a mean and needn't be a level. Weight in a distant band can pull a mark far out, and the centre too.", "The shares of the highest filled and the lowest empty state are means over any states that are degenerate with them. Those within 0.3 eV can differ, since a flatter band nearby can outweigh that state.", "The rest of the states lies in shells that aren't named, such as most elements' outer s, or in no orbital, as between the atoms.", "These states are calculated without spin–orbit coupling, which would split Tl 6p.", "The remaining notes are on the crystal's structure and ground state.", "The gap of a halide in r²SCAN is typically 25 to 35% too narrow, by our tests."], "caution": "The crystal's structure or ground state is in some doubt; see the notes after the results.", "structure": {"cell": {"a": 5.908, "b": 7.023, "c": 4.828}, "sites": [["Tl", "4c", 0.1296, 0.25, 0.04], ["F", "4c", 0.464, 0.25, 0.8682], ["F", "8d", 0.1627, 0.5675, 0.8405]], "relaxed_in": "r²SCAN", "starting_structure": "a measured one from the Crystallography Open Database"}, "values": {"filled_shells": {"Tl 6s": {"electrons_per_atom": 0.6, "centre_eV": -4.43, "lower_mark_eV": -5.0, "upper_mark_eV": -3.1}, "Tl 6p": {"electrons_per_atom": 0.5, "centre_eV": -2.34, "lower_mark_eV": -3.5, "upper_mark_eV": -1.4}, "F 2p": {"electrons_per_atom": 5.6, "centre_eV": -1.28, "lower_mark_eV": -3.9, "upper_mark_eV": -0.2}}, "shares_within_0.3_eV_of_the_valence_band_top_percent": {"F 2p": 97, "the rest": 3}, "shares_within_0.3_eV_of_the_conduction_band_bottom_percent": {"Tl 6s": 65, "F 2p": 20, "Tl 6p": 2, "the rest": 13}, "shares_of_the_highest_filled_state_percent": {"F 2p": 99, "the rest": 1}, "shares_of_the_lowest_empty_state_percent": {"Tl 6s": 69, "F 2p": 17, "the rest": 13}}, "ground_state": {"method": "r²SCAN", "program": "our DFT code", "energy_above_hull_meV_per_atom": 0, "magnetic_order": "none"}, "notes_on_the_results": {"notes": ["The remaining notes are on the crystal's structure and ground state.", "Only estimates put some other structures of this formula higher, so one may still be lower. They rest partly on a stored DFT result in VASP's r²SCAN, shifted by a fit to the scale of our DFT code's r²SCAN, and partly on a structure that a learned potential relaxed, and DFT didn't."]}, "run_times": {"this_property": ["Our DFT code, r²SCAN single point with density of states (16 atoms, 100 k-points, 960-point k-mesh for the density of states): 16 s on 16 vCPUs (AMD EPYC)."]}}